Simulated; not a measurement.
{"formula": "SnV4O12", "space_group": "C2", "property": "Seebeck coefficient against doping and temperature", "of": {"carriers": "electrons"}, "method": {"name": "Boltzmann equation at a constant relaxation time, on HSE06's bands with spin–orbit coupling, as our own script fitted them to its levels and r²SCAN's", "program": "The DFT code and BoltzTraP2 26.3.1"}, "notes": ["BoltzTraP2 interpolated the bands from 69 k-points that symmetry leaves distinct, and misses further points near the edges by about 1 meV.", "Each mass is that of one parabolic band with as many electrons and the same conductivity or Seebeck coefficient.", "The values without an axis are for grains of all orientations side by side. In so low a symmetry the axes are the conductivity's principal ones, which are found anew at each doping and temperature.", "While one sign of carrier conducts, the coefficient depends on how the relaxation time changes with energy, and not on its length. The second set of values has scattering in proportion to the density of states, which in doped crystals missed measurements by more, nearly always falling short, and sometimes had the wrong sign.", "Doping only moves the Fermi level in the static crystal's bands, which is crude at 10²¹ per cm³. Phonon drag and polarons are left out, and whether the crystal can be so doped or so heated isn't calculated.", "The remaining notes are on the crystal's structure and ground state.", "In our tests on thirteen oxides of pentavalent V, the gap in r²SCAN was from 13% narrower than the measured one to 30% wider, and more often wider."], "caution": "Some of these results are doubtful; see the notes after them.", "structure": {"cell": {"a": 10.219, "b": 8.897, "c": 5.867, "beta": 110}, "sites": [["Sn", "2a", 0, -0.0071, 0], ["V", "4c", 0.1966, 0.3287, 0.9781], ["V", "4c", 0.209, 0.5084, 0.4951], ["O", "4c", 0.1163, -0.0001, 0.3557], ["O", "4c", 0.1297, 0.8295, 0.9466], ["O", "4c", 0.1349, 0.4262, 0.7041], ["O", "4c", 0.1332, 0.1519, 0.9425], ["O", "4c", 0.1496, 0.4215, 0.198], ["O", "4c", 0.1667, 0.6805, 0.4633]], "relaxed_in": "r²SCAN", "starting_structure": "a calculated one from the Materials Project"}, "values": {"net_doping_per_cm3": [1e+18, 1e+19, 1e+20, 1e+21], "seebeck_coefficient_microvolt_per_K": {"300 K": [-731, -533, -335, -136], "600 K": [-779, -581, -382, -182], "900 K": [-812, -613, -415, -216]}, "seebeck_coefficient_with_scattering_by_density_of_states_microvolt_per_K": {"300 K": [-694, -495, -300, -115], "600 K": [-767, -568, -370, -176], "900 K": [-806, -607, -409, -212]}, "seebeck_coefficient_by_axis_microvolt_per_K": {"best conducting": {"300 K": [-716, -517, -319, -119], "600 K": [-764, -566, -368, -169], "900 K": [-810, -612, -414, -222]}, "second": {"300 K": [-758, -560, -361, -159], "600 K": [-785, -587, -388, -184], "900 K": [-800, -602, -403, -200]}, "third": {"300 K": [-747, -549, -351, -154], "600 K": [-806, -608, -409, -209], "900 K": [-827, -629, -429, -223]}}, "conductivity_over_relaxation_time_1e18_per_ohm_m_s": {"300 K": [0.0049, 0.049, 0.48, 4.2], "600 K": [0.0032, 0.032, 0.32, 2.8], "900 K": [0.0024, 0.024, 0.24, 2.2]}, "conductivity_over_relaxation_time_by_axis_1e18_per_ohm_m_s": {"best conducting": {"300 K": [0.0086, 0.086, 0.84, 6.9], "600 K": [0.0049, 0.049, 0.48, 4.2], "900 K": [0.0035, 0.035, 0.34, 3.1]}, "second": {"300 K": [0.0034, 0.034, 0.34, 3.3], "600 K": [0.0026, 0.026, 0.25, 2.4], "900 K": [0.0019, 0.019, 0.19, 1.7]}, "third": {"300 K": [0.0027, 0.027, 0.27, 2.5], "600 K": [0.0021, 0.021, 0.21, 2.0], "900 K": [0.0018, 0.018, 0.18, 1.6]}}, "fermi_level_above_the_conduction_band_bottom_eV": {"300 K": [-0.17, -0.1, -0.04, 0.03], "600 K": [-0.38, -0.26, -0.14, -0.01], "900 K": [-0.61, -0.44, -0.26, -0.07]}, "conductivity_mass_in_electron_masses": {"300 K": [5.7, 5.8, 5.8, 6.6], "600 K": [8.8, 8.8, 8.9, 9.9], "900 K": [12, 12, 12, 13]}, "seebeck_mass_in_electron_masses": {"300 K": [6.3, 6.3, 6.2, 5.3], "600 K": [4.6, 4.6, 4.5, 4.1], "900 K": [3.9, 3.9, 3.9, 3.7]}, "highest_power_factor_over_relaxation_time_1e10_W_per_m_K2_s": {"300 K": 8.8, "600 K": 9.5, "900 K": 10}, "doping_at_that_power_factor_per_cm3": {"300 K": 6e+20, "600 K": 9e+20, "900 K": 1e+21}, "seebeck_coefficient_at_that_power_factor_microvolt_per_K": {"300 K": -186, "600 K": -196, "900 K": -216}, "gap_of_these_bands_eV": 4.23}, "ground_state": {"method": "r²SCAN", "program": "dft", "energy_above_hull_meV_per_atom": 38, "magnetic_order": "none"}, "notes_on_the_results": {"notes": ["The electrons are so heavy that they may hop rather than move in bands, which the calculation assumes.", "The bands are r²SCAN's, corrected by a fit to HSE06's own levels at 38 k-points. Near the edges the fit misses a point that is left out of it by about 6 meV, on average.", "The bands have a gap of 4.23 eV, against a gap of 3.05 eV in r²SCAN with spin–orbit coupling.", "Within 0.3 eV of their bottom, the conduction bands have minima at a point near k = (0.8, 0, −0.21) (2 valleys, in one spin–orbit branch), at the zone-boundary point k = (1, 0, 0) (one valley, in one spin–orbit branch, 0.02 eV higher) and at the zone-boundary point k = (1, 0, −0.5) (one valley, 0.13 eV higher). Here k is in the reciprocal axes of the conventional cell. Valleys with a barrier of under 15 meV between them count as one. Where the coupling parts the spins, a valley that is named for a point may lie beside it.", "The highest power factor is sought among the dopings of 10¹⁷ to 10²¹ per cm³ that give the coefficient the carriers' own sign, and leave the Fermi level within 0.5 eV of the gap. At 900 K it is still rising at one of those limits."], "on_the_method": {"known_error": "In our only tests with gaps over 1 eV in r²SCAN, on three oxides and TiCoSb, whose gaps reach 2.2 eV, it fell short of all 14 measured coefficients, typically by a third."}}, "run_times": {"this_property": ["r²SCAN+SOC single point with band energies, 4 runs (17 atoms, 36 k-points): from 22 s (bands at 8 k-points) to 43 s (bands at 52 k-points) on 16 vCPUs (AMD EPYC), summing to 2.1 min.", "Gaussian-process model of a hybrid's correction to the bands, 3 runs: 1 to 3 s each on 4 vCPUs (AMD EPYC), summing to 5 s.", "HSE06+SOC single point with band energies, 2 runs (17 atoms, 18 k-points, light settings): 6.9 min (bands at 12 k-points) and 8.4 min (bands at 18 k-points) on 16 vCPUs (AMD EPYC).", "BoltzTraP2, band interpolation and Boltzmann transport (17 atoms, 36 bands, 69 irreducible k-points): 11 s on 4 vCPUs (AMD EPYC).", "BoltzTraP2, band interpolation and search for valleys (17 atoms, 36 bands, 69 irreducible k-points): 3 s on 4 vCPUs (AMD EPYC).", "Together these used 4.7 vCPU-hours."]}}